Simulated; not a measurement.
{"formula": "Bi2Cu2O2TeS", "space_group": "P4mm", "property": "Pockels effect", "method": {"name": "r²SCAN perturbation theory for χ⁽²⁾, the Raman tensors, the Born charges and the vibrations at Γ, in a clamped cell at 0 K and at low optical frequency", "program": "The DFT code, with our own scripts for combining those by Veithen, Gonze and Ghosez's formula", "known_error": "The error of these figures isn't known, since our tests against measurement counted no such run."}, "notes": ["Copper's filled 3d levels lie too high in r²SCAN, which often makes the gap far too narrow, so the electrons' response may be several times too large.", "If spin–orbit coupling, which this response leaves out, makes the real gap narrower than r²SCAN's is without it, the electrons' response is probably larger, and if it closes or inverts the gap these values don't hold.", "Where a cation has a lone pair, as Pb, Bi and Sn can, r²SCAN can greatly overstate the polar distortion, as it did in PbTiO₃ and Sn₂P₂S₆.", "The remaining notes are on the crystal's structure and ground state.", "r²SCAN binds monovalent Cu in oxides too weakly against divalent Cu and the metal, by about 0.1 eV for each Cu atom in our test against measurement. So it makes Cu₂O unstable against CuO and Cu, though the real one is stable.", "The ground state's two gaps alone don't show whether spin–orbit coupling has inverted the bands.", "r²SCAN puts Cu's and Ag's filled d levels too high, so such a compound's gap is typically 0.6 to 1.1 eV too narrow, and can close.", "With spin–orbit coupling a gap in r²SCAN is usually too narrow, unless the bands are inverted, so it needn't be nearer the real one than the gap without."], "caution": "Some of these results are doubtful; see the notes after them.", "values": {"largest_r_pm_per_V": null, "largest_n3r_pm_per_V": null, "largest_n3r_over_the_permittivity_along_the_field_pm_per_V": null}, "structure": {"cell": {"a": 3.95, "c": 9.153}, "sites": [["Bi", "1a", 0, 0, 0], ["Bi", "1b", 0.5, 0.5, 0.2714], ["Cu", "2c", 0.5, 0, 0.6741], ["O", "2c", 0.5, 0, 0.1291], ["Te", "1a", 0, 0, 0.4708], ["S", "1b", 0.5, 0.5, 0.8112]], "relaxed_in": "r²SCAN", "starting_structure": "a calculated one from the Open Quantum Materials Database"}, "ground_state": {"method": "r²SCAN", "program": "dft", "energy_above_hull_meV_per_atom": 20, "magnetic_order": "none"}, "notes_on_the_results": {"notes": ["This run failed a check, so its figures are only in these notes, as calculated, and aren't given as values. In r²SCAN the gap is only 0.28 eV, under our limit of 0.3 eV, below which a response of third order may be far off. In r²SCAN the least direct gap is only 0.48 eV, under our limit of 0.7 eV, below which a response of third order depends strongly on the gap, and may not be converged.", "The electrons' response keeps r²SCAN's own gap, which is about 0.3 eV on its k-mesh, though a mesh can miss the band edges. The cell is clamped, as above its acoustic resonances, so the part that a piezoelectric strain adds is left out.", "r in pm/V, with its electrons' and its ions' parts in brackets, and x, y and z along a, b and c: r₅₁ = +13.0 (+1.96, +11.0), r₃₃ = +6.96 (+0.84, +6.12), r₁₃ = +4.72 (+1.65, +3.07), and symmetry gives the rest.", "The largest coefficient for any polarisation of the light and direction of the field is 14.2 pm/V, for light polarised at θ = 44° from z, at any φ, and a field at θ = 66° and at the light's φ. The clamped permittivity along that field is 131.", "Of that coefficient, taken as positive, the electrons give +2.29 pm/V and the ions +11.9. The ions' largest part comes from the vibration at 36 cm⁻¹ (+9.82 pm/V, with its kinetic energy 37% on Bi, 34% on Cu, 15% on S and 15% on Te). An assumed error of 0.06 eV/Å² in the force constants could change the largest r by about 1.79 pm/V.", "The electrons' refractive index n at low frequency is 3.731 for light polarised across c and 3.424 along it. A field E changes the refractive index n by −n³rE/2.", "The product n³r reaches 649 pm/V, for about the same light and field as r.", "The ratio of n³r to the clamped permittivity along the field reaches 9.37 pm/V, for light polarised at θ = 45° from z, at any φ, and a field at θ = 14° and at the light's φ. There n is 3.569, the clamped permittivity is 42.7, and r is 8.79 pm/V, of which the electrons give +1.69 pm/V and the ions +7.11. The ions' largest parts come from the vibrations at 36 cm⁻¹ (+2.61 pm/V, with its kinetic energy 37% on Bi, 34% on Cu, 15% on S and 15% on Te) and 77 cm⁻¹ (+2.37 pm/V, with 39% on Bi, 33% on Te and 20% on Cu)."]}, "run_times": {"this_property": ["r²SCAN DFPT Raman tensors and χ⁽²⁾ with their ground state (8 atoms, 108 k-points, 1,792-point k-mesh for the density and further k-points of its own for the field's response): 4.5 min on 16 vCPUs (AMD EPYC).", "r²SCAN DFPT Γ-point phonons, permittivity and Born charges with their ground state (8 atoms, 256 k-points, further k-points of its own for the field's response): 71 s on 16 vCPUs (AMD EPYC).", "r²SCAN DFPT Γ-point phonons with their ground state (8 atoms, 1,024 k-points): 97 s on 16 vCPUs (AMD EPYC).", "Together these used 1.9 vCPU-hours."]}}